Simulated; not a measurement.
{"title": "Solution and diffusion of F in amorphous MoN", "host": "amorphous MoN", "guest": "F", "method": "Plane-wave PAW DFT in VASP 6.6.1, as means over periodic cells of 100 to 120 atoms that learned potentials quenched. The learned potential PET-MAD-S 1.6 mapped the guest's sites and hops. r²SCAN chose among them, and relaxed the lowest site and the highest saddle. PBEsol and RPBE are single points on those structures, scaled to their own volumes of the host, and may themselves prefer others. The searches, relaxations and vibrations used 400 eV, the k-point (¼, ¼, ¼), Gaussian smearing of 0.15 eV and, for most elements, cheaper PAW files. The final single points used 500 eV, a shifted 2×2×2 mesh and smearing of 0.1 eV, extrapolated to none, with the files N_GW_new, F_GW_new, Mo_sv. Atoms were moved without spin. r²SCAN's final run was repeated from starting moments for the glass alone, and for another structure if that or a rough test of its own gained over 0.01 eV. The lower counts, and the other methods have no spin. r²SCAN favours moments, so a few μB in a cell needn't mean that the real glass is magnetic. The potential's own forces on the glass alone were subtracted from it, and we added weak springs against the glass's rearrangements, which it puts too low. Sites and tops were ranked by DFT's single points, less the potential's estimate of their further relaxation, and it also chose the steps of DFT's relaxations. The highest saddle was converged on DFT's forces, has a negative curvature along its mode, and was relaxed to both sides. The energies of the other sites and tops are r²SCAN's single points at structures that the potential relaxed, and so are too high, and can lie over the converged saddle. The chain's neighbours and jumps are all the potential's, and its sample of places is spread evenly over the potential's ranking.", "lab_check": "This sort of case hasn't been checked against measurements. For H in metallic glasses, the same calculation mostly gave barriers that were too high, by 30 to 80%, and too low a D.", "known_errors": "Six cells with H, O or F were repeated in r²SCAN in four ways: on a 3×3×3 mesh, at 600 eV with more exact PAW files, relaxed on the final settings, and in a second program (our DFT code). The activation energy of diffusion moved by at most 0.08 eV or 6%, and the solution energy by at most 0.03 eV or 14% for H, and 0.11 eV or 3% for O and F. The search can err by more. A harder map, from another seed, changed neither energy in three cells with H. In six with O or F it left the solution energy alone, and changed the activation energy by −7 to +3%, or once by −13% through a fall of the glass's own. In three with Cl it moved the solution energy by −0.9 to +0.2 eV (up to 70%), and the activation energy by −8 to +39%. Relaxing four more sites in DFT gave a lower total energy in 2 of 12 cells with O or F, by 8 and 24% of the activation energy, perhaps through falls of the glass's own. No other guest had these tests. They came before a further search, with the guest in each host atom's place, which a cell names if it had it. Between the cells of one glass, the activation energy of diffusion has a standard deviation of about 15%. The solution energy's is 0.06 eV for H in alloys and 0.2 eV in nitrides and carbides (of a typical 0.4 eV), 0.2 to 0.3 eV for N, O and F (about 10%), 0.3 to 0.4 eV for B, C and Cl (35 to 50%), and 0.2, 0.45 and 0.7 eV for He, S and Ar (about 20%). Br's is 0.7 eV, as large as its typical value. A smaller difference between two hosts may be chance.", "the_host": {"cells": "3 periodic cells with no surface, chosen from four or five for a low energy and no strong Bragg peak, though so small a cell can be partly ordered or demixed. Learned potentials quenched them from the melt (NEP89, under 1 GPa, at about 400 K/ps; PET-MAD-S 1.6 at about 200 K/ps), with springs to keep hot anions from pairing. The learned PET-MAD-S 1.6 annealed each briefly and kept whichever of 430 or more local disturbances, swaps of unlike atoms among them, lowered it, and r²SCAN relaxed it to about zero stress, in our DFT code, which also gave its density and modulus. Such a glass can still settle further, and a deposited film can be more porous, less pure or crystalline.", "atoms_in_a_cell": {"Mo": 56, "N": 56}, "density_g_cm3": 7.95, "rough_bulk_modulus_GPa": 240.0}, "definitions": "The guest is one added, neutral atom in a cell of fixed size. No atom is taken out, so a slow reaction with the film could end lower. Its solution energy is that of the lowest site found, over the glass and one atom's share of F₂ gas, in the same method. The activation energy of permeation is that of the highest saddle on the lowest chain of hops found that repeats without end, in whichever direction is easiest, from the same zero, and can be negative. That of diffusion is the difference of the two. Both are for a dilute guest that has found the lowest site, with no pores, surfaces or other guests, and none of the three includes vibrations. A chain restores the glass once in each period, so any easier way that leaves it changed, as by trading places with its atoms, is missed. Sites at which the potential shows that the glass has had a fall of its own aren't used. Where DFT still finds that the glass's moves at the site or the saddle lower it without the guest, that energy counts from the lower glass. The guest's own damage can hide such a fall, and none is taken out of the total energies of the chain and the other places. Vibrations are the guest's own, harmonic, with the host held, and at the saddle the two highest count. All three can be real there, since the unstable mode also moves the host. A zero-point term is to be added to its energy. D can be off by several orders of magnitude, and by most when cold. It's the chain's mean squared jump times the quantum harmonic rate from the lowest site over the highest saddle, with no tunnelling, no other sites filled and no other saddles. Its mean over the cells is geometric. A partial volume comes from the rise in pressure and the host's rough bulk modulus, and so does the estimated change at a relaxed volume, which isn't included in any value. Neighbours are at most 15% farther than the nearest atom, or 28% once each distance is divided by the sum of the two covalent radii. atoms_near gives the x, y and z from the guest, in Å, of the atoms within 3.4 Å. Charges are Bader's.", "means_over_the_cells": {"solution_energy_eV": {"r²SCAN": -3.35, "PBEsol": -3.1, "RPBE": -2.65}, "activation_energy_of_permeation_eV": {"r²SCAN": -0.71, "PBEsol": -0.42, "RPBE": -0.05}, "activation_energy_of_diffusion_eV": {"r²SCAN": 2.63, "PBEsol": 2.68, "RPBE": 2.6}, "zero-point_terms_eV": {"r²SCAN": {"solution_energy": 0.03, "activation_energy_of_permeation": 0.02, "activation_energy_of_diffusion": 0.0}}, "log10_of_D_in_m²_per_s": {"25 °C": {"r²SCAN": -51.4, "PBEsol": -52.2, "RPBE": -50.8, "spread": 1.4}, "100 °C": {"r²SCAN": -42.5, "PBEsol": -43.1, "RPBE": -42.0, "spread": 1.2}, "400 °C": {"r²SCAN": -26.6, "PBEsol": -27.0, "RPBE": -26.3, "spread": 0.6}}, "log10_of_the_ideal_gas's_pressure_in_bar_that_half_fills_the_lowest_site": {"25 °C": {"r²SCAN": -103.9, "PBEsol": -95.7, "RPBE": -80.2, "spread": 23.7}, "100 °C": {"r²SCAN": -81.3, "PBEsol": -74.8, "RPBE": -62.4, "spread": 18.9}, "400 °C": {"r²SCAN": -41.3, "PBEsol": -37.7, "RPBE": -30.8, "spread": 10.5}}}, "methods_agree_on_the_sign_of": {"solution_energy": true, "activation_energy_of_permeation": true}, "methods'_spread_as_a_%_of_the_activation_energy_of_diffusion": 3, "by_cell": {"cell 1": {"search": "On the potential, 220 starts, 100 shakes of the lower sites and 390 rough paths gave sites at 74 places over 1 Å apart, and 16 saddles. No saddles were found to join 15 of the paths that were refined, which count by their highest points. In its further search for the lowest site, 1502 starts had the guest in a host atom's place, and that atom in a hole beside it.", "solution_energy_eV": {"r²SCAN": -3.51, "PBEsol": -3.26, "RPBE": -2.79}, "activation_energy_of_permeation_eV": {"r²SCAN": -0.84, "PBEsol": -0.54, "RPBE": -0.26}, "activation_energy_of_diffusion_eV": {"r²SCAN": 2.66, "PBEsol": 2.72, "RPBE": 2.53}, "r²SCAN": {"lowest_site": {"neighbours_Å": "Mo 2.14, Mo 2.16", "charge_e": -0.77, "cell's_moment_μB": {"with_the_guest": 0.0, "glass_alone": 0.0}, "wavenumbers_per_cm": "238, 256, 414", "partial_volume_Å³": 2.8, "estimated_change_at_a_relaxed_volume_eV": 0.0, "host's_largest_move_Å": "N 0.65", "without_the_guest": "the glass relaxes back", "atoms_near": "Mo -0.33 -2.09 0.30; Mo -0.89 1.81 -0.79; N -1.85 -1.11 1.33; N 1.67 1.43 1.34; N -0.82 0.70 -2.38; N 0.58 -2.25 -1.33; N 2.13 0.90 -1.37; N -1.73 1.91 1.07; N 0.79 -1.77 2.15; Mo 1.45 2.57 -0.43; Mo -0.02 2.10 2.13; Mo -0.87 -0.88 3.04; Mo 3.26 0.55 0.32; Mo -2.94 -1.52 -0.27; Mo 1.68 -0.09 2.95"}, "highest_saddle": {"neighbours_Å": "Mo 2.11, Mo 2.17, Mo 2.23, N 2.25", "charge_e": -0.77, "cell's_moment_μB": {"with_the_guest": 0.0, "glass_alone": 0.0}, "wavenumbers_per_cm": "201, 292, 525", "partial_volume_Å³": 5.9, "estimated_change_at_a_relaxed_volume_eV": 0.0, "host's_largest_move_Å": "Mo 0.99", "without_the_guest": "the glass relaxes back", "atoms_near": "Mo -0.38 0.24 -2.06; Mo 0.01 -0.67 2.06; Mo -1.87 1.02 0.67; N -0.14 1.45 1.72; N 0.96 -1.29 -1.82; N 2.35 1.09 -0.58; N -2.20 0.78 -1.28; N 0.63 -2.37 1.10; Mo -0.21 -2.58 -0.84; Mo 1.78 2.19 1.04; Mo -2.33 -1.33 1.69; N -2.06 -2.51 0.15; Mo -2.82 -1.21 -1.38; N -0.01 2.14 -2.61"}, "total_energies_over_the_lowest_site's_on_the_searches'_settings_eV": {"an_even_sample_of_the_places": [["3 Mo, 3 N", 0.56], ["3 Mo, 2 N", 1.17], ["3 Mo, 1 N", 2.02], ["3 Mo, 1 N", 1.9], ["4 Mo, 3 N", 3.06], ["5 Mo, 2 N", 3.07], ["3 Mo, 2 N", 3.38], ["4 Mo", 3.3], ["3 Mo, 4 N", 3.64], ["3 Mo, 1 N", 4.49]], "one_period_of_the_chain": [{"from": "3 Mo, 2 N", "site_eV": 1.46, "jump_Å": 2.7, "through": "3 Mo, 1 N", "converged_saddle_eV": 2.42}, {"from": "4 Mo, 2 N", "site_eV": 2.61, "jump_Å": 1.9, "through": "3 Mo, 1 N", "converged_saddle_eV": 2.33}, {"from": "4 Mo", "site_eV": 2.39, "jump_Å": 0.1, "through": "4 Mo", "top_eV": 2.43}, {"from": "4 Mo", "site_eV": 2.7, "jump_Å": 3.2, "through": "4 Mo", "rough_path's_top_eV": 2.56}, {"from": "2 Mo", "site_eV": 1.47, "jump_Å": 1.2, "through": "2 Mo", "top_eV": 1.77}, {"from": "2 Mo", "site_eV": 1.62, "jump_Å": 2.5, "through": "2 Mo", "rough_path's_top_eV": 2.01}, {"from": "3 Mo", "site_eV": 1.97, "jump_Å": 0.2, "through": "3 Mo", "top_eV": 1.96}, {"from": "3 Mo, 1 N", "site_eV": 1.46, "jump_Å": 1.1, "through": "3 Mo, 4 N", "rough_path's_top_eV": 1.58}, {"from": "3 Mo", "site_eV": 1.07, "jump_Å": 3.7, "through": "4 Mo, 4 N", "rough_path's_top_eV": 2.17}, {"from": "2 Mo", "site_eV": 1.11, "jump_Å": 0.4, "through": "2 Mo", "top_eV": 1.73}, {"from": "2 Mo", "site_eV": 1.29, "jump_Å": 1.1, "saddle": "none on the potential"}, {"from": "2 Mo, 1 N", "site_eV": 1.43, "jump_Å": 1.2, "through": "1 Mo", "top_eV": 1.49}, {"from": "3 Mo, 2 N", "site_eV": 1.34, "jump_Å": 0.5, "through": "3 Mo, 1 N", "top_eV": 1.86}]}}}, "cell 2": {"search": "On the potential, 220 starts, 100 shakes of the lower sites and 513 rough paths gave sites at 74 places over 1 Å apart, and 51 saddles. No saddles were found to join 21 of the paths that were refined, which count by their highest points. In its further search for the lowest site, 1537 starts had the guest in a host atom's place, and that atom in a hole beside it.", "solution_energy_eV": {"r²SCAN": -3.56, "PBEsol": -3.53, "RPBE": -2.94}, "activation_energy_of_permeation_eV": {"r²SCAN": -0.5, "PBEsol": -0.19, "RPBE": 0.2}, "activation_energy_of_diffusion_eV": {"r²SCAN": 3.06, "PBEsol": 3.35, "RPBE": 3.14}, "r²SCAN": {"lowest_site": {"neighbours_Å": "Mo 2.08, Mo 2.22, Mo 2.40", "charge_e": -0.76, "cell's_moment_μB": {"with_the_guest": 0.0, "glass_alone": 0.0}, "wavenumbers_per_cm": "218, 297, 401", "partial_volume_Å³": 6.4, "estimated_change_at_a_relaxed_volume_eV": -0.01, "host's_largest_move_Å": "N 2.91", "without_the_guest": "the glass relaxes to another state, at +0.02 eV on the searches' settings", "atoms_near": "Mo 0.10 1.94 0.75; Mo -0.93 0.87 -1.82; Mo 1.26 -1.79 0.99; N 2.43 -0.96 -0.54; N -2.56 0.38 -0.66; N 0.12 -2.73 -0.37; N -0.39 -1.80 2.20; N -1.12 1.20 2.35; N 1.95 -0.21 2.36; N 0.86 0.98 -2.79; Mo -2.79 0.44 1.39; Mo -0.50 -2.26 -2.30"}, "highest_saddle": {"neighbours_Å": "Mo 2.06, Mo 2.07, Mo 2.14, N 2.21, N 2.23, N 2.33, Mo 2.51", "charge_e": -0.76, "cell's_moment_μB": {"with_the_guest": 0.0, "glass_alone": 0.0}, "wavenumbers_per_cm": "242, 460, 597", "partial_volume_Å³": 8.1, "estimated_change_at_a_relaxed_volume_eV": -0.02, "host's_largest_move_Å": "Mo 0.29", "without_the_guest": "the glass relaxes back", "atoms_near": "Mo -1.47 -1.10 -0.93; Mo 1.34 1.28 -0.92; Mo 1.51 -1.18 0.95; N 1.72 0.90 1.04; N 0.06 -2.23 -0.07; N -2.21 0.76 -0.06; N -0.10 0.52 -2.40; Mo -1.12 1.85 -1.27; Mo 0.24 2.13 1.77; Mo -2.09 0.28 1.87; N 2.60 -0.91 -0.83; Mo -1.23 -2.41 1.54"}, "total_energies_over_the_lowest_site's_on_the_searches'_settings_eV": {"an_even_sample_of_the_places": [["2 Mo, 1 N", 1.06], ["3 Mo", 2.45], ["3 Mo, 1 N", 1.58], ["3 Mo, 2 N", 2.6], ["4 Mo, 2 N", 2.55], ["5 Mo", 2.84], ["4 Mo, 3 N", 3.64], ["4 Mo, 3 N", 3.23], ["1 Mo", 4.08], ["4 Mo, 1 N", 4.35]], "one_period_of_the_chain": [{"from": "4 Mo", "site_eV": 2.57, "jump_Å": 2.7, "through": "4 Mo, 3 N", "converged_saddle_eV": 3.28}, {"from": "3 Mo, 3 N", "site_eV": 2.96, "jump_Å": 1.4, "through": "3 Mo, 3 N", "rough_path's_top_eV": 2.97}, {"from": "4 Mo", "site_eV": 2.19, "jump_Å": 0.2, "through": "4 Mo", "top_eV": 2.44}, {"from": "4 Mo", "site_eV": 1.87, "jump_Å": 0.0, "through": "4 Mo", "top_eV": 2.24}, {"from": "4 Mo", "site_eV": 2.18, "jump_Å": 0.0, "through": "4 Mo", "top_eV": 2.41}, {"from": "4 Mo", "site_eV": 2.41, "jump_Å": 3.2, "through": "2 Mo, 1 N", "rough_path's_top_eV": 3.84}, {"from": "3 Mo, 1 N", "site_eV": 1.94, "jump_Å": 3.8, "through": "2 Mo", "rough_path's_top_eV": 2.64}, {"from": "3 Mo, 1 N", "site_eV": 2.37, "jump_Å": 0.8, "saddle": "none on the potential"}, {"from": "3 Mo", "site_eV": 2.13, "jump_Å": 0.3, "through": "3 Mo", "top_eV": 2.37}, {"from": "3 Mo", "site_eV": 2.45, "jump_Å": 1.1, "through": "5 Mo", "top_eV": 2.88}, {"from": "4 Mo", "site_eV": 2.61, "jump_Å": 0.9, "through": "5 Mo", "top_eV": 3.24}, {"from": "5 Mo", "site_eV": 3.23, "jump_Å": 1.3, "through": "3 Mo, 1 N", "top_eV": 3.48}, {"from": "4 Mo", "site_eV": 3.42, "jump_Å": 0.8, "through": "5 Mo", "top_eV": 3.36}, {"from": "4 Mo", "site_eV": 2.52, "jump_Å": 0.2, "through": "4 Mo", "top_eV": 2.84}]}}}, "cell 3": {"search": "On the potential, 220 starts, 100 shakes of the lower sites and 458 rough paths gave sites at 83 places over 1 Å apart, and 42 saddles. No saddles were found to join 9 of the paths that were refined, which count by their highest points. In its further search for the lowest site, 1547 starts had the guest in a host atom's place, and that atom in a hole beside it.", "solution_energy_eV": {"r²SCAN": -2.97, "PBEsol": -2.52, "RPBE": -2.21}, "activation_energy_of_permeation_eV": {"r²SCAN": -0.79, "PBEsol": -0.54, "RPBE": -0.09}, "activation_energy_of_diffusion_eV": {"r²SCAN": 2.18, "PBEsol": 1.98, "RPBE": 2.12}, "r²SCAN": {"lowest_site": {"neighbours_Å": "Mo 2.12, Mo 2.13, Mo 2.30", "charge_e": -0.76, "cell's_moment_μB": {"with_the_guest": 0.0, "glass_alone": 0.0}, "wavenumbers_per_cm": "259, 290, 500", "partial_volume_Å³": 5.6, "estimated_change_at_a_relaxed_volume_eV": -0.02, "host's_largest_move_Å": "N 2.17", "without_the_guest": "the glass relaxes to another state, at +0.78 eV on the searches' settings", "atoms_near": "Mo -0.86 0.47 1.88; Mo -0.04 -1.59 -1.41; Mo -1.03 1.60 -1.30; N 0.54 1.95 1.52; N 1.55 -0.26 -1.99; N -1.96 1.54 0.49; N -1.41 -0.16 -2.32; N 0.19 -2.75 0.25; Mo 2.06 1.90 0.05; N -1.96 -1.33 1.54; N 0.70 -0.74 2.66; N 0.58 2.66 -1.17; N 2.89 0.18 0.77; Mo 2.68 -1.39 -0.57"}, "highest_saddle": {"neighbours_Å": "Mo 2.07, Mo 2.13, N 2.26, N 2.30, N 2.35, Mo 2.40, Mo 2.56", "charge_e": -0.76, "cell's_moment_μB": {"with_the_guest": 0.0, "glass_alone": 0.0}, "wavenumbers_per_cm": "271, 279, 554", "partial_volume_Å³": 4.7, "estimated_change_at_a_relaxed_volume_eV": -0.02, "host's_largest_move_Å": "N 0.42", "without_the_guest": "the glass relaxes back", "atoms_near": "Mo -1.65 0.49 1.16; Mo 1.56 -1.06 -1.00; N 0.34 0.48 -2.18; N -0.34 -0.88 2.10; N -0.23 2.13 0.97; Mo 0.89 2.04 -0.90; N -2.10 -1.15 -0.17; N 2.41 0.50 -0.02; Mo 0.91 0.94 2.20; Mo -1.82 0.42 -2.09; N -2.31 1.61 -0.47; N 1.87 -2.27 0.69; N 0.25 -2.31 -2.05; Mo -1.45 -2.49 1.55"}, "total_energies_over_the_lowest_site's_on_the_searches'_settings_eV": {"an_even_sample_of_the_places": [["5 Mo, 2 N", 1.4], ["3 Mo", 1.9], ["5 Mo, 2 N", 2.28], ["3 Mo, 1 N", 2.45], ["3 Mo, 3 N", 2.94], ["3 Mo, 2 N", 2.57], ["3 Mo", 2.73], ["3 Mo, 1 N", 3.43], ["4 Mo, 1 N", 3.73], ["4 Mo, 3 N", 4.16]], "one_period_of_the_chain": [{"from": "4 Mo, 4 N", "site_eV": 2.24, "jump_Å": 2.1, "through": "4 Mo, 4 N", "converged_saddle_eV": 2.38}, {"from": "4 Mo", "site_eV": 1.27, "jump_Å": 0.2, "through": "4 Mo", "top_eV": 2.77}, {"from": "5 Mo", "site_eV": 2.5, "jump_Å": 0.7, "through": "4 Mo", "top_eV": 2.46}, {"from": "4 Mo", "site_eV": 2.38, "jump_Å": 2.0, "through": "4 Mo, 4 N", "converged_saddle_eV": 1.98}, {"from": "3 Mo", "site_eV": 1.9, "jump_Å": 0.0, "through": "3 Mo", "top_eV": 1.91}, {"from": "3 Mo, 1 N", "site_eV": 1.92, "jump_Å": 2.0, "through": "3 Mo", "top_eV": 2.78}, {"from": "4 Mo", "site_eV": 1.94, "jump_Å": 0.9, "saddle": "none on the potential"}, {"from": "2 Mo", "site_eV": 2.41, "jump_Å": 0.7, "saddle": "none on the potential"}, {"from": "3 Mo, 1 N", "site_eV": 2.45, "jump_Å": 1.2, "through": "4 Mo, 2 N", "top_eV": 2.68}, {"from": "2 Mo, 2 N", "site_eV": 2.22, "jump_Å": 2.5, "through": "3 Mo, 3 N", "converged_saddle_eV": 2.07}, {"from": "3 Mo, 2 N", "site_eV": 1.71, "jump_Å": 0.5, "saddle": "none on the potential"}, {"from": "4 Mo, 4 N", "site_eV": 1.54, "jump_Å": 0.1, "saddle": "none on the potential"}, {"from": "4 Mo, 4 N", "site_eV": 1.52, "jump_Å": 0.9, "saddle": "none on the potential"}, {"from": "2 Mo, 1 N", "site_eV": 1.94, "jump_Å": 3.5, "through": "6 Mo, 3 N", "converged_saddle_eV": 2.25}, {"from": "4 Mo, 4 N", "site_eV": 2.8, "jump_Å": 0.2, "through": "4 Mo, 4 N", "converged_saddle_eV": 1.96}]}}}}, "doubts": ["Some of these results are doubtful; see the notes after them."], "notes_on_the_results": {"doubts": ["In cell 2, at the lowest site one of the host's N atoms has moved 2.9 Å, to another place. The search can miss lower sites of that sort, and the way to this one wasn't calculated.", "In cell 3, at the lowest site one of the host's N atoms has moved 2.2 Å, to another place. The search can miss lower sites of that sort, and the way to this one wasn't calculated."]}, "run_times": ["r²SCAN relaxation of the glass alone, in VASP, 3 runs (112 atoms): 520 to 859 s each on 16 vCPUs (AMD EPYC).", "a map of the guest's sites and hops on the learned potential PET-MAD-S 1.6, 3 runs (113 atoms): 3,795 to 8,300 s each on 32 vCPUs (AMD EPYC).", "r²SCAN single points, relaxations and vibrations at the guest's sites, in VASP, 7 runs (113 atoms): 336 to 3,987 s each on 32 vCPUs (AMD EPYC, Intel Xeon).", "final r²SCAN single point without spin, in VASP, 10 runs (112 to 113 atoms): 786 to 1,141 s each on 32 vCPUs (AMD EPYC, Intel Xeon).", "final r²SCAN single point with spin, in VASP, 3 runs (112 atoms): 1,580 to 3,247 s each on 32 vCPUs (AMD EPYC).", "r²SCAN single points with and without spin, in VASP, 7 runs (113 atoms): 458 to 772 s each on 16 vCPUs (AMD EPYC, Intel Xeon).", "final PBEsol single point without spin, in VASP, 10 runs (112 to 113 atoms): 359 to 724 s each on 32 vCPUs (AMD EPYC, Intel Xeon).", "final RPBE single point without spin, in VASP, 10 runs (112 to 113 atoms): 347 to 661 s each on 32 vCPUs (AMD EPYC, Intel Xeon).", "r²SCAN relaxation of the glass with its guest taken out, in VASP, 10 runs (112 atoms): 481 to 1,601 s each on 16 vCPUs (AMD EPYC, Intel Xeon).", "r²SCAN single points, saddles and vibrations along the guest's chains of hops, in VASP, 3 runs (113 atoms): 8,204 to 20,589 s each on 32 vCPUs (AMD EPYC, Intel Xeon).", "the guest in the host's atoms' places, on the learned potential PET-MAD-S 1.6, 3 runs (113 atoms): 2,156 to 2,650 s each on 32 vCPUs (Intel Xeon).", "r²SCAN single points of the guest's gas or crystal, in VASP (2 atoms): 250 s on 16 vCPUs (Intel Xeon).", "PBEsol single points of the guest's gas or crystal, in VASP (2 atoms): 228 s on 16 vCPUs (AMD EPYC).", "RPBE single points of the guest's gas or crystal, in VASP (2 atoms): 241 s on 16 vCPUs (AMD EPYC)."]}